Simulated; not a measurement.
{"formula": "Co3Ni12Ga", "space_group": "P4/mmm", "property": "orbital make-up of the electronic states", "method": {"name": "r²SCAN, with Löwdin's projections of the states", "program": "our DFT code", "known_error": "In our tests on 61 crystals, our DFT code and VASP agreed within 0.05 eV on a centre and 1 point on a share nine times in ten, but another choice of orbitals often changes a share by 10 to 60% of itself, and typically moves a centre by 0.1 eV, or by 0.3 for an early metal's d and 0.7 for a metal's p."}, "notes": ["Our DFT code projects the states on free atoms' orbitals, made orthogonal by Löwdin's method, and our own script averages over energy, so counts and shares are approximate.", "A shell's centre is the mean energy of the middle 80% of its filled states, over all its element's atoms, and its marks are the means around their 10% and 90% points. Its count includes its share of the bonds, so a formally empty shell has one too.", "Energies are from the Fermi level, and states are counted down to −12 eV, or −17 for Ga 4s and Ga 4p. A shell may have gaps between its marks, so its centre is a mean and needn't be a level. Weight in a distant band can pull a mark far out, and the centre too.", "Densities of states are of both spins, and are converged to about 5%, except beside narrow peaks and in dips. Those at the Fermi level are averaged over about 0.1 eV, so beside a steep edge they take in its tail.", "The rest of the states lies in shells that aren't named, such as most elements' outer s, or in no orbital, as between the atoms. Most metals' empty p shells aren't projected on, so their neighbours' counts and shares take in part of that weight.", "The remaining notes are on the crystal's structure and ground state.", "r²SCAN puts the magnetic metals Cr, Fe and Co too low in energy beside many of their compounds, so one that has been made can seem unstable, most of all where that element is among its competing phases.", "r²SCAN can give a metal moments that are too large, or that the real one lacks, and can choose the wrong order."], "caution": "The crystal's structure or ground state is in some doubt; see the notes after the results.", "structure": {"cell": {"a": 3.492, "c": 14.092}, "sites": [["Co", "1a", 0, 0, 0], ["Co", "2g", 0, 0, 0.2485], ["Ni", "1c", 0.5, 0.5, 0], ["Ni", "1d", 0.5, 0.5, 0.5], ["Ni", "2h", 0.5, 0.5, 0.2486], ["Ni", "4i", 0, 0.5, 0.1241], ["Ni", "4i", 0, 0.5, 0.3716], ["Ga", "1b", 0, 0, 0.5]], "relaxed_in": "r²SCAN", "starting_structure": "a calculated one from the Alexandria database"}, "values": {"filled_shells": {"Co 3d": {"electrons_per_atom": 7.7, "centre_eV": -3.02, "lower_mark_eV": -5.0, "upper_mark_eV": -0.8}, "Ni 3d": {"electrons_per_atom": 8.8, "centre_eV": -2.41, "lower_mark_eV": -4.4, "upper_mark_eV": -0.9}, "Ga 4s": {"electrons_per_atom": 1.3, "centre_eV": -7.73, "lower_mark_eV": -10.2, "upper_mark_eV": -2.6}, "Ga 4p": {"electrons_per_atom": 2.6, "centre_eV": -4.5, "lower_mark_eV": -7.6, "upper_mark_eV": -1.6}}, "states_at_the_fermi_level_per_eV_per_atom": 0.88, "mean_states_per_eV_per_atom_in_ranges_from_the_fermi_level": {"−1.5 to 0 eV": 1.45, "−0.3 to 0 eV": 0.8, "0 to 0.3 eV": 1.15, "0 to 1.5 eV": 0.76}, "shares_at_the_fermi_level_percent": {"Ni 3d": 63, "Co 3d": 28, "Ga 4p": 1, "the rest": 8}, "states_at_the_fermi_level_per_eV_per_atom_of_its_element": {"Co 3d": 1.3, "Ni 3d": 0.74, "Ga 4s": 0.055, "Ga 4p": 0.17}}, "ground_state": {"method": "r²SCAN", "program": "our DFT code", "energy_above_hull_meV_per_atom": 21, "magnetic_order": "ferromagnetic", "kind_of_order_is_decided_in_this_method": false}, "notes_on_the_results": {"notes": ["Within 1.5 eV of the Fermi level the density of states, per eV and atom and averaged over about 0.1 eV, is highest (3.04) at −1.45 eV. Within 1.5 eV of the Fermi level it is lowest (0.28) at the upper end of that range.", "The remaining notes are on the crystal's structure and ground state.", "The magnetic order is undecided, since the lowest states are too close to rank with confidence."]}, "run_times": {"this_property": ["Our DFT code, r²SCAN single point with density of states, 2 runs (16 atoms, 1,805-point k-mesh for the density of states, spin-polarised): 98 s (900 k-points) and 2.3 min (300 k-points) on 16 vCPUs."]}}